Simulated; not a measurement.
{"formula": "SrNiAs", "space_group": "P-6m2", "property": "Bader charges", "method": {"name": "r²SCAN, with Bader's analysis of the density", "program": "our DFT code", "known_error": "In our tests on over 100 crystals, our DFT code's and VASP's mean charges of an element differed by 0.01 e in the median, and by about 0.3 e at most, in perchlorates, where our DFT code's match a calculation with all the electrons."}, "notes": ["A Bader charge is not an oxidation state: in a salt it's usually smaller, and in an alloy it also counts how the atoms share the space.", "Our own script averages the atoms' charges, and gives any maximum of the density on a bond between two like atoms of a non-metal or metalloid to those atoms.", "Electrons between the atoms, as in an electride, count as an atom's unless the density has a maximum there."], "values": {"mean_charges_e": {"Sr": 1.39, "Ni": -0.32, "As": -1.07}, "mean_basin_volumes_Å3": {"Sr": 18.9, "Ni": 18.6, "As": 27.1}}, "structure": {"cell": {"a": 4.056, "c": 4.535}, "sites": [["Sr", "1a", 0, 0, 0], ["Ni", "1d", "1/3", "2/3", 0.5], ["As", "1f", "2/3", "1/3", 0.5]], "relaxed_in": "r²SCAN", "starting_structure": "a calculated one from the Alexandria database"}, "ground_state": {"method": "r²SCAN", "program": "our DFT code", "energy_above_hull_meV_per_atom": 11, "magnetic_order": "none"}, "run_times": {"this_property": ["Our DFT code, r²SCAN single point with Bader charges (3 atoms, 16×16×16 k-mesh): 24 s on 4 vCPUs (AMD EPYC)."]}}